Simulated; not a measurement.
{"formula": "Ca5Zn4Al", "space_group": "P4/mmm", "property": "orbital make-up of the electronic states", "method": {"name": "r²SCAN, with Löwdin's projections of the states", "program": "our DFT code", "known_error": "In our tests on 61 crystals, our DFT code and VASP agreed within 0.05 eV on a centre and 1 point on a share nine times in ten, but another choice of orbitals often changes a share by 10 to 60% of itself, and typically moves a centre by 0.1 eV, or by 0.3 for an early metal's d and 0.7 for a metal's p."}, "notes": ["Our DFT code projects the states on free atoms' orbitals, made orthogonal by Löwdin's method, and our own script averages over energy, so counts and shares are approximate.", "A shell's centre is the mean energy of the middle 80% of its filled states, over all its element's atoms, and its marks are the means around their 10% and 90% points. Its count includes its share of the bonds, so a formally empty shell has one too.", "In our tests against measurement (in arXiv:1505.05245 and arXiv:2007.11150), r²SCAN put the d states of Zn and Cd 1.6 to 3.2 eV too high.", "Energies are from the Fermi level, and states are counted down to −17 eV. A shell may have gaps between its marks, so its centre is a mean and needn't be a level. Weight in a distant band can pull a mark far out, and the centre too.", "Densities of states are of both spins, and are converged to about 5%, except beside narrow peaks and in dips. Those at the Fermi level are averaged over about 0.1 eV, so beside a steep edge they take in its tail.", "The empty d shell of Ca is projected on for the shares, and not for the counts.", "The d shell of Ca is wide enough to take in part of the neighbours' states, so its weight at the Fermi level can be too high."], "caution": "Some of these results are doubtful; see the notes after them.", "values": {"filled_shells": {"Zn 3d": {"electrons_per_atom": 10.0, "centre_eV": -7.14, "lower_mark_eV": -7.2, "upper_mark_eV": -7.1}, "Al 3p": {"electrons_per_atom": 3.0, "centre_eV": -1.44, "lower_mark_eV": -3.9, "upper_mark_eV": -0.4}}, "states_at_the_fermi_level_per_eV_per_atom": 0.58, "mean_states_per_eV_per_atom_in_ranges_from_the_fermi_level": {"−1.5 to 0 eV": 0.58, "−0.3 to 0 eV": 0.65, "0 to 0.3 eV": 0.54, "0 to 1.5 eV": 0.47}, "shares_at_the_fermi_level_percent": {"Ca 3d": 48, "Al 3p": 10, "the rest": 42}, "states_at_the_fermi_level_per_eV_per_atom_of_its_element": {"Ca 3d": 0.55, "Zn 3d": 0.005, "Al 3p": 0.56}}, "structure": {"cell": {"a": 3.654, "c": 18.46}, "sites": [["Ca", "1a", 0, 0, 0], ["Ca", "2g", 0, 0, 0.1991], ["Ca", "2g", 0, 0, 0.3965], ["Zn", "2h", 0.5, 0.5, 0.0977], ["Zn", "2h", 0.5, 0.5, 0.2993], ["Al", "1d", 0.5, 0.5, 0.5]], "relaxed_in": "r²SCAN", "starting_structure": "a calculated one from the Alexandria database"}, "ground_state": {"method": "r²SCAN", "program": "our DFT code", "energy_above_hull_meV_per_atom": 41, "magnetic_order": "none"}, "notes_on_the_results": {"notes": ["Within 1.5 eV of the Fermi level the density of states, per eV and atom and averaged over about 0.1 eV, is highest (0.81) at −0.55 eV. Within 1.5 eV of the Fermi level it is lowest (0.34) at −1.35 eV.", "The rest of the states lies in shells that aren't named, such as most elements' outer s, or in no orbital, as between the atoms. At the Fermi level it is so large that the named shells are a poor description. Most metals' empty p shells aren't projected on, so their neighbours' counts and shares take in part of that weight."]}, "run_times": {"this_property": ["Our DFT code, r²SCAN single point with density of states, 2 runs (10 atoms, 300 k-points, 1,296-point k-mesh for the density of states): 20 to 26 s each on 16 vCPUs.", "Of these, the runs added for the analysis of the shells (methods run: r²SCAN) used 5.3 vCPU-minutes.", "Of these, the runs added for the analysis of the Fermi level (methods run: r²SCAN) used 6.9 vCPU-minutes.", "A calculation may also rest on runs that weren't added for it."]}}